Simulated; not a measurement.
{"material": "amorphous SiO₂/largely crystalline HfO₂ with an oxide layer of 75% Mg and 25% Li", "family": "dipole layers between amorphous silica and largely crystalline hafnia", "design": {"dopant": "Mg", "codopant": "Li", "share": 25}, "added_cations_1e14_per_cm2": {"Li": 1.81, "Mg": 5.44}, "method": "Learned potentials made this structure. NEP89 quenched the two films, and PET-MAD relaxed them, and then, with every mass set to 25 u, melted the middle of the stack at 5000 K, held it at 3200 K for 4.5 ps, cooled it to 1400 K in 9 ps and then to 100 K, and relaxed it. r²SCAN at 500 eV (PAW, Γ point, dipole correction) then relaxed it for up to 12 steps, towards 0.12 eV/Å. Atoms tagged 0 stayed where the potentials put them, and those tagged 2 moved as one body. The undoped stacks' and crystalline oxides' values were calculated beforehand in the DFT code, with the same PAW files. A threshold shift is the vacuum step of a blank, which is the same stack with a layer of HfO₂, less this stack's.", "check_against_measurements": "This method missed its check: for six elements, differences between mean shifts were 0.32 V off, where 0.25 was allowed and predicting no change gives 0.44. That supports a large change's direction, and not its size. The other quantities are unchecked. No measured shift was compared for Li.", "limits": "There is no silicon channel, gate metal or fixed charge, and the layer was put at the interface by hand. The potentials have no explicit long-range electrostatics. PET-MAD's energies favour large dipoles more than r²SCAN's do, so it probably exaggerates differences between layers. The slab's free faces can set its gap. The melt's height is fixed by an assumed volume for each oxide, which the added thickness mostly repeats.", "note": "This is one small glass. Its step scatters from glass to glass by 0.6 to 1.2 V, depending on the layer, so only the mean of many is a prediction. A state's shares are as the DFT code divides it among the atoms, and another division would give other shares.", "zero_of_the_shifts": "The blank only adds HfO₂ to HfO₂, which should shift nothing, yet its vacuum step lies 0.26 ± 0.05 V from that of the stack with no layer, for an unknown cause. So the zero of these shifts is unsure by about that much, and those from the blank were mostly more negative than the measured ones.", "threshold_shift_of_all_cells_V": {"mean": -0.521, "standard_error": 0.086, "cells": 126, "mean_from_the_stack_with_no_layer": -0.262}, "r2SCAN": {"vacuum_step_hafnia_less_silica_eV": -2.162, "slab_gap_eV": 3.153, "highest_filled_state_shares": {"O": 0.94, "Si": 0.04, "Hf": 0.0, "Mg": 0.01, "Li": 0.0}, "lowest_empty_state_shares": {"O": 0.4, "Si": 0.0, "Hf": 0.6, "Mg": 0.0, "Li": 0.0}, "threshold_shift_V": 1.017, "largest_force_left_eV_per_angstrom": 0.101, "dopants": {"Li": {"effective_coordination_number": 2.47, "oxygen_bond_angstrom": 1.935, "share_of_its_oxygens_on_Si": 0.6, "share_of_its_oxygens_on_Hf": 0.8}, "Mg": {"effective_coordination_number": 4.53, "oxygen_bond_angstrom": 2.045, "share_of_its_oxygens_on_Si": 0.39, "share_of_its_oxygens_on_Hf": 0.74}}, "Si_O_Si_bridges": 42, "oxygens_on_one_Si": 12, "O_O_bonds": 0}, "structure_from_the_learned_potentials": {"cell_angstrom": [10.5, 10.5, 28.0], "elements": "O O O O O O O O O Si O O Si Si O Si Si Si O O O O O O O Si O O O O O Si O O O O O O O O O O Si Si Si O Si O O O Si O O O Si Si O O Si Si Si O Si O Si Si O O Si O Si Si O Hf O O Hf Hf Hf O O Hf Hf O O O O Hf O O O O Hf Hf Hf Hf Hf O O O O Hf Hf O O O Hf O Hf O O O Hf Hf O O Hf O O Hf O Hf O O O Hf Hf O O O O O O Hf O O O O O O O O O O O O Mg Mg O O O Mg Mg Mg Li O O Mg Li", "tags": "011011101101010001010010001001110010000111001101111111010001000001001111211122121221111211221111112221122222122211212222221212211111221222121111111111111111111", "positions_angstrom": [[2.528, 2.356, 7.808], [2.682, 8.016, 10.962], [9.907, 0.99, 10.423], [9.384, 2.866, 5.535], [3.258, 2.226, 12.44], [10.271, 3.694, 11.195], [9.16, 7.318, 14.878], [5.701, 1.542, 8.193], [4.833, 4.304, 13.237], [1.477, 7.628, 9.974], [9.777, 0.232, 5.805], [0.993, 6.173, 10.55], [1.121, 2.605, 8.582], [10.252, 1.652, 14.472], [4.651, 5.591, 5.265], [5.046, 5.304, 8.42], [5.757, 1.38, 6.58], [9.729, 9.957, 9.848], [10.267, 6.33, 7.621], [0.164, 1.829, 12.889], [6.161, 8.542, 7.923], [0.676, 4.146, 8.425], [3.862, 9.524, 12.696], [8.3, 8.687, 6.253], [2.06, 7.514, 8.406], [2.782, 2.344, 6.189], [2.675, 0.202, 10.781], [6.246, 7.569, 5.48], [6.214, 5.723, 7.388], [8.415, 9.556, 10.675], [0.385, 8.834, 10.161], [10.213, 5.294, 11.087], [2.756, 3.814, 5.501], [6.211, 10.37, 6.106], [6.397, 1.826, 10.583], [10.495, 1.789, 7.741], [9.468, 9.701, 8.259], [2.093, 6.323, 6.096], [4.251, 1.66, 5.967], [4.701, 9.243, 10.005], [1.506, 2.326, 10.137], [6.705, 7.66, 10.416], [6.706, 8.83, 6.426], [8.045, 3.649, 6.122], [3.538, 9.387, 11.139], [3.959, 2.436, 9.967], [3.29, 5.213, 6.084], [8.174, 7.691, 12.543], [0.377, 2.967, 15.377], [4.723, 6.639, 9.295], [4.355, 2.767, 13.594], [5.66, 4.092, 9.27], [6.476, 9.584, 12.354], [9.92, 5.856, 12.585], [1.117, 7.121, 7.135], [9.764, 2.184, 11.59], [1.428, 1.684, 5.541], [7.371, 4.934, 5.293], [9.78, 4.975, 8.387], [2.858, 1.807, 10.903], [6.162, 5.963, 5.782], [6.855, 2.518, 6.145], [9.676, 9.382, 6.689], [8.59, 4.231, 7.562], [10.389, 1.69, 6.109], [5.562, 8.048, 9.34], [3.717, 4.89, 7.614], [0.492, 8.458, 6.443], [7.428, 8.613, 11.489], [9.175, 5.449, 9.825], [5.495, 2.46, 9.514], [8.766, 6.553, 13.497], [3.592, 9.024, 22.735], [5.8, 5.591, 14.596], [0.171, 0.006, 19.09], [1.754, 5.416, 16.919], [1.843, 2.623, 22.304], [1.844, 7.872, 22.302], [0.303, 3.99, 17.105], [7.095, 6.583, 22.671], [2.18, 2.983, 17.554], [3.592, 5.208, 21.204], [5.343, 7.871, 22.303], [5.146, 3.252, 18.14], [7.416, 2.077, 17.53], [9.069, 9.981, 17.001], [7.018, 5.316, 19.055], [0.096, 10.459, 21.204], [5.099, 0.651, 16.783], [4.984, 6.916, 13.275], [0.091, 3.774, 22.728], [5.342, 9.339, 20.915], [1.687, 1.42, 18.661], [5.496, 1.352, 18.559], [5.441, 6.685, 18.491], [3.703, 9.644, 17.113], [6.874, 4.005, 17.301], [5.287, 5.502, 16.75], [0.094, 6.584, 22.671], [3.594, 1.334, 22.677], [1.844, 4.088, 20.913], [7.95, 8.492, 16.015], [5.325, 8.781, 13.98], [8.845, 9.342, 20.911], [1.845, 1.361, 20.723], [8.846, 6.613, 20.716], [8.843, 2.621, 22.297], [0.094, 9.026, 22.728], [8.844, 0.86, 18.429], [7.09, 3.772, 22.724], [5.34, 1.36, 20.717], [7.094, 1.332, 22.668], [8.896, 6.346, 18.575], [1.704, 6.633, 18.49], [5.343, 6.61, 20.719], [8.658, 1.742, 14.773], [5.341, 2.622, 22.298], [8.842, 4.091, 20.909], [8.849, 1.363, 20.715], [0.092, 5.207, 21.202], [1.846, 6.61, 20.719], [7.093, 10.456, 21.202], [1.968, 0.327, 17.048], [3.593, 3.775, 22.73], [3.784, 9.168, 15.221], [7.092, 5.208, 21.202], [3.593, 10.457, 21.208], [0.159, 5.233, 19.075], [8.283, 2.326, 12.172], [2.222, 8.35, 17.73], [3.61, 5.724, 18.934], [3.619, 0.474, 19.042], [1.846, 9.336, 20.911], [8.844, 7.874, 22.299], [7.078, 0.137, 19.135], [3.593, 6.583, 22.674], [0.093, 1.333, 22.674], [5.341, 4.089, 20.908], [7.445, 7.491, 17.743], [7.094, 9.024, 22.728], [8.861, 4.816, 17.17], [6.847, 9.837, 15.063], [10.307, 7.579, 18.006], [7.666, 5.356, 13.735], [6.396, 7.41, 15.248], [6.625, 3.726, 15.389], [2.101, 1.836, 15.681], [0.492, 9.353, 17.394], [4.923, 8.465, 18.128], [10.279, 2.372, 18.237], [5.741, 1.84, 13.671], [6.669, 1.255, 15.459], [3.615, 4.313, 17.264], [6.784, 1.034, 12.164], [4.495, 5.741, 11.93], [0.789, 0.476, 14.86], [3.606, 2.801, 15.023], [7.717, 3.265, 13.771], [2.341, 9.896, 13.964]]}, "structure_after_r2SCAN": {"cell_angstrom": [10.5, 10.5, 28.0], "elements": "O O O O O O O O O Si O O Si Si O Si Si Si O O O O O O O Si O O O O O Si O O O O O O O O O O Si Si Si O Si O O O Si O O O Si Si O O Si Si Si O Si O Si Si O O Si O Si Si O Hf O O Hf Hf Hf O O Hf Hf O O O O Hf O O O O Hf Hf Hf Hf Hf O O O O Hf Hf O O O Hf O Hf O O O Hf Hf O O Hf O O Hf O Hf O O O Hf Hf O O O O O O Hf O O O O O O O O O O O O Mg Mg O O O Mg Mg Mg Li O O Mg Li", "tags": "011011101101010001010010001001110010000111001101111111010001000001001111211122121221111211221111112221122222122211212222221212211111221222121111111111111111111", "positions_angstrom": [[2.528, 2.356, 7.808], [2.714, 7.924, 10.958], [10.053, 0.822, 10.351], [9.384, 2.866, 5.535], [3.311, 1.997, 12.476], [10.27, 3.523, 11.151], [9.308, 6.969, 14.824], [5.701, 1.542, 8.193], [4.988, 3.876, 13.3], [1.53, 7.5, 9.971], [9.777, 0.232, 5.805], [1.122, 6.0, 10.488], [1.121, 2.605, 8.582], [10.528, 1.152, 14.328], [4.651, 5.591, 5.265], [5.046, 5.304, 8.42], [5.757, 1.38, 6.58], [9.786, 9.805, 9.841], [10.267, 6.33, 7.621], [0.37, 1.622, 12.793], [6.161, 8.542, 7.923], [0.676, 4.146, 8.425], [3.994, 9.235, 12.731], [8.3, 8.687, 6.253], [2.06, 7.514, 8.406], [2.782, 2.344, 6.189], [2.766, 0.067, 10.8], [6.246, 7.569, 5.48], [6.214, 5.723, 7.388], [8.516, 9.449, 10.772], [0.371, 8.63, 10.15], [10.349, 5.125, 11.048], [2.756, 3.814, 5.501], [6.211, 10.37, 6.106], [6.435, 1.882, 10.626], [10.495, 1.789, 7.741], [9.468, 9.701, 8.259], [2.093, 6.323, 6.096], [4.251, 1.66, 5.967], [4.826, 9.153, 10.091], [1.556, 2.239, 10.129], [6.885, 7.52, 10.263], [6.706, 8.83, 6.426], [8.045, 3.649, 6.122], [3.619, 9.247, 11.178], [3.982, 2.374, 10.011], [3.29, 5.213, 6.084], [8.268, 7.315, 12.447], [0.653, 2.349, 15.351], [4.732, 6.63, 9.295], [4.494, 2.339, 13.604], [5.625, 4.09, 9.302], [6.581, 9.261, 12.337], [10.181, 5.654, 12.576], [1.117, 7.121, 7.135], [9.909, 1.966, 11.532], [1.428, 1.684, 5.541], [7.371, 4.934, 5.293], [9.78, 4.975, 8.387], [2.892, 1.676, 10.916], [6.162, 5.963, 5.782], [6.855, 2.518, 6.145], [9.676, 9.382, 6.689], [8.59, 4.231, 7.562], [10.389, 1.69, 6.109], [5.643, 7.984, 9.338], [3.717, 4.89, 7.614], [0.492, 8.458, 6.443], [7.567, 8.353, 11.454], [9.244, 5.394, 9.866], [5.509, 2.446, 9.529], [8.94, 6.236, 13.428], [3.879, 8.274, 22.66], [6.064, 5.11, 14.544], [0.438, -0.722, 19.032], [2.046, 4.698, 16.848], [2.13, 1.874, 22.23], [2.13, 7.123, 22.227], [0.592, 3.298, 17.107], [7.381, 5.834, 22.596], [2.449, 2.248, 17.51], [3.879, 4.459, 21.129], [5.63, 7.122, 22.228], [5.42, 2.548, 18.02], [7.692, 1.404, 17.449], [9.349, 9.316, 16.955], [7.295, 4.578, 18.98], [0.383, 9.709, 21.129], [5.298, -0.022, 16.703], [5.328, 6.456, 13.15], [0.377, 3.024, 22.653], [5.628, 8.589, 20.84], [1.956, 0.677, 18.582], [5.766, 0.654, 18.459], [5.697, 5.963, 18.426], [3.937, 8.926, 17.056], [7.147, 3.329, 17.211], [5.562, 4.834, 16.675], [0.38, 5.835, 22.596], [3.881, 0.584, 22.602], [2.13, 3.338, 20.838], [8.06, 7.973, 16.021], [5.494, 8.309, 13.901], [9.132, 8.593, 20.836], [2.132, 0.612, 20.648], [9.133, 5.864, 20.642], [9.13, 1.872, 22.223], [0.381, 8.276, 22.654], [9.116, 0.186, 18.369], [7.377, 3.023, 22.649], [5.626, 0.61, 20.642], [7.381, 0.583, 22.593], [9.165, 5.644, 18.496], [2.018, 5.887, 18.428], [5.63, 5.861, 20.644], [8.938, 1.2, 14.661], [5.628, 1.873, 22.223], [9.129, 3.341, 20.835], [9.135, 0.613, 20.64], [0.379, 4.458, 21.128], [2.132, 5.86, 20.644], [7.38, 9.706, 21.127], [2.168, -0.396, 16.933], [3.88, 3.026, 22.655], [3.934, 8.482, 15.164], [7.379, 4.458, 21.128], [3.88, 9.708, 21.133], [0.45, 4.493, 19.007], [8.437, 1.967, 12.144], [2.49, 7.63, 17.699], [3.896, 5.01, 18.893], [3.883, -0.263, 18.961], [2.133, 8.587, 20.836], [9.131, 7.125, 22.224], [7.352, -0.563, 19.053], [3.88, 5.833, 22.6], [0.38, 0.584, 22.599], [5.627, 3.339, 20.833], [7.719, 6.8, 17.716], [7.38, 8.274, 22.653], [9.145, 4.122, 17.094], [7.036, 9.318, 15.002], [10.605, 6.854, 18.018], [7.942, 4.958, 13.704], [6.481, 6.922, 15.29], [6.926, 3.164, 15.278], [2.352, 1.166, 15.604], [0.735, 8.601, 17.377], [5.197, 7.746, 18.031], [10.56, 1.664, 18.216], [5.782, 1.314, 13.599], [6.874, 0.742, 15.266], [3.898, 3.496, 16.949], [6.88, 0.745, 11.995], [4.796, 5.18, 11.893], [1.082, -0.044, 14.576], [3.816, 2.346, 15.095], [8.176, 2.892, 13.794], [2.478, 9.236, 13.958]]}, "run_times": ["melt and quench of 2 cells with the learned potential PET-MAD, 64 runs (159 atoms): 2,486 to 4,878 s each on 4 vCPUs (AMD EPYC, Intel Xeon).", "r²SCAN relaxation, 127 runs (159 atoms): 87 to 1,360 s each on 16 vCPUs (AMD EPYC, Intel Xeon).", "HSE06 single point, 4 runs (159 atoms): 569 to 758 s each on 16 vCPUs (Intel Xeon)."]}